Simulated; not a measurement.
{"formula": "Fe2TiSi", "space_group": "Fm-3m", "property": "point defect", "of": {"defect": "Al on Si's site"}, "method": {"name": "r²SCAN supercell at one k-point, searched from several starting structures in PBEsol, corrected for its size, and set against HSE06's band edges", "program": "VASP 6.6.1, with our DFT code for the band edges and the permittivity, and pydefect 0.10.1 for the correction", "known_error": "Twenty-four acceptors' levels were 0.26 eV from measured ones on average, and mostly too deep; formation energies were 0.5 eV off for Schottky and Frenkel pairs, nearly all in halides, and a like calculation of neutral oxygen vacancies was 0.8 eV off."}, "notes": ["Charges from +1 to −1 were calculated, in a supercell of 64 atoms whose images lie 9.8 Å apart. There, at one mean-value k-point, away from Γ, VASP relaxed seven defect structures with PBEsol, and then, with r²SCAN, the best at each charge that the defect held. A relaxation stops, often at its first step in the second functional, once it is predicted to gain under 4 meV more in the first or 8 meV in the second, and that gain is counted. One that runs out of steps may have up to 50 meV left. The size correction (after Kumagai and Oba) uses a static permittivity of 49.", "This method can miss carriers that trap themselves on low-spin Co in its oxides, so it may miss one on Fe here, and a shallow level may in truth be deep.", "Only the nearest neighbours are listed, so longer bonds may be left out. HSE06 may make the gap of a non-magnetic compound of Fe far too wide, as it does pyrite's by over 1 eV, so levels may lie nearer one edge or both than is given. The edges' error also passes into the formation energies of charged states, and of those with a shallow or localised carrier.", "The remaining notes are on the crystal's structure and ground state.", "In an intermetallic compound, boride, carbide or silicide of a transition metal, the gap in r²SCAN can be too wide as well as too narrow."], "structure": {"cell": {"a": 5.644}, "sites": [["Fe", "8c", 0.25, 0.25, 0.25], ["Ti", "4a", 0, 0, 0], ["Si", "4b", 0.5, 0.5, 0.5]], "relaxed_in": "r²SCAN", "starting_structure": "a calculated one from the Materials Cloud three-dimensional crystals database, as copied in the data set Massive Atomic Diversity"}, "values": {"host_band_gap_eV": 1.93, "stable_charges": [0, -1], "transition_levels": [{"charges": "0/-1", "above_valence_band_eV": 0.0, "below_conduction_band_eV": 1.93, "kind": "shallow acceptor"}], "formation_energy_with_fermi_level_at_valence_band_top_eV": {"0": 0.61, "-1": 0.62}, "formation_energy_with_fermi_level_in_mid_gap_eV": -0.35, "growth_for_these_energies": {"favours_the_defect": "most", "chemical_potentials_from_elements_at_0_K_eV": {"Al": -0.38, "Si": -1.14}, "in_equilibrium_with": ["solid Ti₂Fe₃Si (structure by analogy)", "solid Fe₂Al from Alexandria", "solid TiAl₂ from the Materials Project"]}}, "ground_state": {"method": "r²SCAN", "program": "our DFT code", "energy_above_hull_meV_per_atom": 0, "magnetic_order": "none"}, "notes_on_the_results": {"notes": ["Aligned by the mean electrostatic potential, HSE06's valence-band top lies 0.52 eV below r²SCAN's, and its conduction-band bottom 0.64 eV above r²SCAN's, whose gap is 0.77 eV with the supercell's settings. Unless it is said below, a deep level stays put while those edges move, so its depth changes by that edge's shift.", "The level (0/−1) is shallow: no deeper state of its hole was found by a search that began in PBEsol, and a hydrogen-like model with a calculated band mass of 0.6 free-electron masses binds it by under 0.01 eV.", "At a charge of −1, it has 8 Fe at 2.47 Å and 6 Ti at 2.82 Å, where Si had 8 Fe at 2.44 Å and 6 Ti at 2.82 Å.", "With the Fermi level less than 1.31 eV below the conduction-band bottom its energy is below zero, so it would form until it had pushed the Fermi level back."]}, "run_times": {"this_property": ["Our DFT code, r²SCAN single point (4 atoms, 6×6×6 k-mesh): 4 s on 4 vCPUs (AMD EPYC).", "Our DFT code, HSE06 single point with band energies (4 atoms, 7×7×7 k-mesh, bands at 1 k-point): 14 s on 16 vCPUs (AMD EPYC).", "Our DFT code, r²SCAN single point with band energies (4 atoms, 432 k-points, bands at 4 k-points): 4 s on 4 vCPUs (AMD EPYC).", "Our DFT code, r²SCAN DFPT Γ-point phonons, permittivity and Born charges with their ground state (4 atoms, 8×8×8 k-mesh, further k-points of its own for the field's response): 17 s on 4 vCPUs (AMD EPYC).", "pydefect, finite-size charge corrections, 6 runs: 2 s each on 4 vCPUs (AMD EPYC), summing to 12 s.", "Its runs, timed or not, include those on the perfect crystal, and any on an element, but not those behind its hull of competing phases."]}}